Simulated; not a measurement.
{"formula": "Ca2GeBr6", "space_group": "P-31m", "property": "one free layer's structure and bands, and the energy to peel it off the crystal", "method": {"name": "r²SCAN+rVV10, with HSE06 for the gap that is marked so", "program": "dft", "known_error": "In our tests its exfoliation energies lay within the wide scatter of measurements for three crystals and 35% under the one measurement for a fourth, the gaps of 11 monolayers were on average a fifth narrower than tunnelling spectra give on a substrate (which itself narrows them), and the ionisation energies of three dichalcogenides were within 0.15 eV of the usual values on a substrate, so that with the narrow gaps their affinities came out 0.4 to 0.6 eV too large, while wide-gap BN's ionisation energy was 1.5 eV too small. Those tests were all without HSE06."}, "notes": ["The layer's values leave out spin–orbit coupling.", "The shortest contact between the crystal's layers is Br–Br.", "The layer was relaxed with about 14 Å of vacuum between its images, keeping its symmetry, and wasn't tested for distortions or unstable vibrations. Its cell is converged to about 0.3% by its stress, with any steps made between relaxations in fixed cells.", "The space group and the ground state are the bulk crystal's, as are the sizes of the errors in the later notes, though their warnings about the method hold for the layer too.", "The remaining notes are on the crystal's structure and ground state.", "The gap of a halide in r²SCAN+rVV10 is typically 25 to 35% too narrow, by our tests."], "caution": "Some of these results are doubtful; see the notes after them.", "values": {"exfoliation_energy_meV_per_Å2": 10.6, "exfoliation_energy_meV_per_atom": 53, "layer_band_gap_eV": 4.07, "layer_gap_is_direct": null, "layer_least_direct_gap_eV": 4.14, "layer_least_direct_gap_at": "Γ", "layer_band_gap_hse06_eV": 4.61, "layer_ionisation_energy_eV": 6.97, "layer_electron_affinity_eV": 2.9, "layer_magnetic_order": "none", "layer_thickness_between_outermost_nuclei_Å": 3.14, "layer_strain_when_freed_percent": 0.0, "layer_spacing_in_the_crystal_Å": 6.27, "shortest_contact_between_layers_Å": 3.91}, "structure": {"free_layer": {"layer_group_in_its_standard_setting": "p-31m", "cell": {"a": 7.189, "b": 7.189, "gamma": 120.0}, "columns": ["element", "x", "y", "height_Å"], "atoms": [["Ca", 0.3333, 0.6667, 0.0], ["Ca", 0.6667, 0.3333, 0.0], ["Ge", 0.0, 0.0, 0.0], ["Br", 0.0, 0.3258, -1.572], ["Br", 0.3258, 0.0, -1.572], ["Br", 0.6742, 0.6742, -1.572], ["Br", 0.0, 0.6742, 1.572], ["Br", 0.3258, 0.3258, 1.572], ["Br", 0.6742, 0.0, 1.572]], "relaxed_in": "r²SCAN+rVV10"}, "bulk_crystal": {"cell": {"a": 7.189, "c": 6.266}, "sites": [["Ca", "2c", "1/3", "2/3", 0], ["Ge", "1a", 0, 0, 0], ["Br", "6k", 0.3263, 0, 0.2505]], "relaxed_in": "r²SCAN+rVV10", "starting_structure": "a calculated one from the Alexandria database"}}, "ground_state": {"method": "r²SCAN+rVV10", "program": "dft", "energy_above_hull_meV_per_atom": 6, "magnetic_order": "none"}, "notes_on_the_results": {"notes": ["The layer's gap comes out indirect, with its valence top at a point 0.5 of the way from Γ to M and its conduction bottom at Γ, but by under 0.1 eV, too little for the method to settle.", "In HSE06, by the DFT code, at the same positions and without spin–orbit coupling, the layer's gap is 4.61 eV, direct or nearly so. The crystal's gap in HSE06 is 4.23 eV."]}, "run_times": {"this_property": ["r²SCAN+rVV10 single point, 7 runs (9 atoms): from 7 s to 16 s (both of those: 80 k-points) on 4 vCPUs (Intel Xeon), summing to 80 s.", "r²SCAN+rVV10 relaxation in a fixed cell (9 atoms, 16 k-points, cell with vacuum, 3 steps): 13 s on 4 vCPUs (Intel Xeon).", "r²SCAN+rVV10 single point with band energies, 3 runs (9 atoms, 16 k-points, cell with vacuum): from 11 s (bands at 29 k-points) to 16 s (bands at 57 k-points) on 16 vCPUs, summing to 39 s.", "HSE06 single point with band energies, 2 runs (9 atoms, bands at 3 k-points): 13 s (3×3×3 k-mesh) and 38 s (12 k-points, cell with vacuum) on 16 vCPUs (AMD EPYC).", "Together these used 30 vCPU-minutes."]}}